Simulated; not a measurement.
{"formula": "BaAgAs", "space_group": "P-6m2", "property": "infrared spectrum", "method": {"name": "r²SCAN+rVV10, from the harmonic vibrations at Γ and the Born charges, with the response to a field in r²SCAN", "program": "dft", "known_error": "In our tests of r²SCAN on 200 measured infrared and Raman lines of 41 crystals, half of the frequencies were within 1.6% and nine in ten within 7%, soft ones worst, but no intensity was compared with a measurement."}, "notes": ["By symmetry, the optical modes are 3A1′ + 3E″, seen in Raman spectra alone; 5A2″, seen in infrared spectra alone; and 5E′, seen in both Raman and infrared spectra.", "Only a few kinds of bond are examined in naming a mode's motion, so it may also stretch others.", "The lines are at their harmonic, transverse frequencies. Stability away from Γ wasn't calculated. Intensities are areas, averaged over directions and for a mole of the formula as it's written. A relative one has the largest as 100, and is null where symmetry forbids the line. Brackets give the direction of the field that is absorbed. Only the main shares of the kinetic energy are given."], "caution": "Some of these results are doubtful; see the notes after them.", "values": {"infrared_active_lines": 10, "strongest_line_cm-1": null}, "structure": {"cell": {"a": 4.594, "c": 13.46}, "sites": [["Ba", "1a", 0, 0, 0], ["Ba", "2g", 0, 0, 0.3342], ["Ag", "1d", "1/3", "2/3", 0.5], ["Ag", "2i", "2/3", "1/3", 0.1669], ["As", "1f", "2/3", "1/3", 0.5], ["As", "2h", "1/3", "2/3", 0.1696]], "relaxed_in": "r²SCAN+rVV10", "starting_structure": "a calculated one from the Alexandria database"}, "ground_state": {"method": "r²SCAN+rVV10", "program": "dft", "energy_above_hull_meV_per_atom": 9, "magnetic_order": "none"}, "notes_on_the_results": {"notes": ["In r²SCAN+rVV10 the gap is only 0.20 eV, under the 0.3 eV that we ask of an infrared spectrum. So the spectrum's numbers are only as calculated, and none but the number of lines counts as a value.", "The Born charges, as means over directions and each element's atoms, are 2.61 for Ba, 0.70 for Ag and −3.31 for As. A line's dipole needn't follow from the mean Born charges, since their principal values run from 2.13 to 3.29 for Ba and from −0.48 to 1.27 for Ag.", "The remaining notes are on the crystal's structure and ground state.", "The crystal lies 9 meV per atom above another structure of this formula, a measured one (COD 7209304) in space group P6_3/mmc.", "In r²SCAN+rVV10, a gap as narrow as this crystal's is often half the real one, or less."]}, "run_times": {"this_property": ["r²SCAN+rVV10 finite-difference Γ-point phonons with their ground state (9 atoms, 192 k-points): 2.0 min on 16 vCPUs (Intel Xeon).", "r²SCAN DFPT permittivity and Born charges with their ground state (9 atoms, 192 k-points, 507-point k-mesh for the density and further k-points of its own for the field's response): 1.9 min on 16 vCPUs (Intel Xeon).", "Together these used 63 vCPU-minutes."]}}